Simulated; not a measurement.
{"material": "amorphous La₂O₃", "defect": "Zr in place of La", "method": "These results are calculated by density functional theory, in the hybrid HSE06 unless a key names another functional. The film is modelled by 6 periodic cells, with no surface, which were chosen from 9 for a low energy and a wide gap. First the learned potential PET-MAD-S 1.6 quenched them from the melt at about 400 K/ps, with springs to keep hot anions from pairing. r²SCAN then aged each by keeping whichever of over 100 local disturbances lowered it, and r²SCAN+rVV10 relaxed it to zero stress. Plain r²SCAN then relaxed its atoms once more. Each site is a random La atom of a cell. The film only relaxes about the defect, and isn't melted or annealed with it, so an impurity that was there during growth may be bonded otherwise. Our plane-wave PAW DFT code relaxed each charge at fixed volume and spin, first in r²SCAN (500 eV) from distorted starts and from the neighbouring charges' structures, and then in HSE06 (450 eV) from the best of those, at Γ. Spin–orbit coupling and zero-point motion are left out. Charged cells have Kumagai and Oba's correction, and vertical levels that of Gake et al., both in our own code, with the film's dielectric constants from perturbation theory in r²SCAN, at Γ in one to three of its cells.", "known_error": "In our tests, mostly on vacancies, H and main-group guests in oxides and nitrides, a site's thermodynamic level in HSE06 moved by 0.05 eV in VASP at the same structures (root mean square), by 0.2 in a cell four times as large, and by 0.2 with 60% more starts, which moved a mean of six sites by 0.1. Most hardly moved, and a few by 1 eV or more. Those starts moved HSE06's vertical levels by 0.4 eV, and formation energies in both HSE06 and r²SCAN by 0.2, apart from two sites in Si₃N₄. Where we compared them, HSE06's gaps of such cells lay from about 1.5 eV under measured ones (SiO₂ and AlN) to about 1 over (Nb₂O₅), so whether a level near an edge is in a real film's gap isn't settled.", "check_against_measurements": "In HSE06, eleven vertical levels in amorphous oxides were 0.9 eV from measured absorption, photoemission and detrapping energies (root mean square), which misses our bar of 0.6, though an absorption also has the attraction that these leave out. The error in a change was 1.2 eV, against 2.1 for predicting none. HSE06's thermodynamic levels in two silicate glasses failed against redox potentials in melts: under 80% of pairs were in order, and changes were worse than predicting none. A melt compensates each charge and these cells don't, and the errors follow the defect's charge, by about 1 eV for each unit.", "definitions": "A level is the Fermi level at which two relaxed charges are equal in energy, whatever barrier lies between them. A vertical level keeps the atoms of its first charge, and has no attraction between electron and hole. Each method's edges are its own highest filled and lowest empty levels of the same cell with nothing added. They can be tail states, and they and the film's own traps can lie on the miscoordinated atoms that a fast quench leaves. U is the level at which a charge gains an electron less that at which it loses one. It is given only at sites where every carrier is on or beside the defect, and the spin on the Zr changes in both steps with no bond between anions made or broken, so its mean needn't be the difference of the mean levels. A carrier counts as spread if under about half of it lies in a sphere of 15 atoms' volume. So small a cell can't hold a shallow, hydrogen-like state. A state with no unpaired electron is spin-restricted. Each method has its own state of each charge, which is the lowest that it found, except that one with a spread carrier has to be 0.7 eV lower to count, and one with a carrier trapped elsewhere 0.5 eV. Charges that weren't tried can be lower, as the film itself can trap further carriers. A bond is any contact within 0.45 Å of the covalent radii's sum that no third atom bridges at over 80°. Formation energies have the Fermi level at the method's own valence edge, and exchange atoms with ω-Zr and double hcp La. They leave out what the glass itself gained, where undoing the defect shows a gain. If the Zr held all the change, its formal valence would be the charge plus 3. An atom's spin or share is that in its Voronoi cell.", "charges_tried": ["+1", "0", "−1"], "site": "6 of 6", "place_angstrom": [8.41, 4.09, 10.87], "bonds_of_the_La_that_was_there_in_r2scan": "O at 2.32, O at 2.37, O at 2.41, O at 2.41, O at 2.52, O at 2.54 Å", "the_host_cells_atoms_by_number_of_bonds_in_r2scan": {"La": {"5": 3, "6": 23, "7": 14, "8": 2}, "O": {"3": 3, "4": 44, "5": 16}}, "structure_before_relaxing_made_from_the_r2scan_host": {"lattice_angstrom": [[11.763, 0.133, 0.508], [0.148, 12.619, -0.641], [0.507, -0.644, 12.442]], "positions_angstrom": {"La1": [4.9, 6.65, 0.11], "La2": [3.25, 6.05, 3.95], "La3": [11.26, 0.66, 9.32], "La4": [10.27, 8.8, 2.62], "La5": [2.39, 3.33, 6.77], "La6": [2.24, -0.14, 11.68], "La7": [8.56, 5.63, 2.0], "La8": [11.44, 1.19, 5.77], "La9": [11.15, 10.33, 11.17], "La10": [7.39, 9.09, 0.15], "La11": [10.57, 4.49, 8.13], "La12": [5.77, 4.69, 7.75], "La13": [5.37, 11.52, 13.13], "La14": [9.02, 0.75, 11.76], "La15": [5.88, 3.0, 1.33], "La16": [10.83, 2.67, 1.48], "La17": [8.22, 11.24, 5.18], "La18": [4.63, 0.29, 8.05], "La19": [3.09, 0.0, 4.68], "La20": [10.42, 10.08, 7.62], "La21": [5.29, 2.91, 4.64], "La22": [7.67, 7.21, 9.2], "La23": [2.41, 2.78, 2.23], "La24": [2.46, 9.59, 0.31], "La25": [1.73, 9.49, 4.25], "La26": [8.2, 12.56, 1.99], "La27": [4.46, 2.84, 10.71], "La28": [0.79, 7.15, 7.1], "La29": [11.17, 6.83, 11.3], "La30": [8.42, 7.64, 5.76], "La31": [1.03, 3.37, 10.28], "La32": [7.15, 10.84, 9.11], "La33": [8.69, 2.94, 4.54], "La34": [11.38, 5.59, 4.7], "La35": [5.13, 8.79, 6.54], "La36": [3.19, 6.36, 9.71], "La37": [1.31, 6.09, 0.81], "La38": [11.7, 11.97, 2.15], "La39": [7.97, 1.79, 7.76], "La40": [2.54, 10.24, 7.99], "La41": [5.28, 9.07, 2.79], "O42": [1.47, 4.91, 2.9], "O43": [10.33, 1.34, 3.71], "O44": [7.55, 0.8, 4.77], "O45": [3.27, 7.17, 1.8], "O46": [4.41, 1.22, 3.04], "O47": [1.11, 7.24, 4.57], "O48": [9.79, 9.48, 5.41], "O49": [9.73, 9.42, 0.28], "O50": [0.74, 4.85, 6.16], "O51": [6.69, 0.79, 0.65], "O52": [1.86, 7.25, 11.5], "O53": [3.02, 7.94, 7.86], "O54": [6.02, 2.31, 9.01], "O55": [9.95, 2.95, 6.5], "O56": [3.56, 10.74, 2.41], "O57": [0.97, 1.09, 1.41], "O58": [6.95, 3.37, 6.25], "O59": [11.13, 8.57, 9.47], "O60": [6.77, 7.31, 1.73], "O61": [8.06, 9.31, 7.71], "O62": [3.36, 11.28, 6.01], "O63": [6.32, 3.8, 12.03], "O64": [1.75, 2.03, 4.67], "O65": [10.68, 6.77, 1.2], "O66": [4.11, 1.57, 6.24], "O67": [8.5, 3.43, 0.53], "O68": [10.13, 4.22, 3.13], "O69": [8.18, 4.81, 8.68], "O70": [12.67, 11.51, 9.62], "O71": [6.72, 9.39, 4.86], "O72": [3.74, 2.07, 0.28], "O73": [3.93, 10.87, 11.56], "O74": [0.88, 9.51, 6.49], "O75": [3.46, 4.86, 11.63], "O76": [0.66, 9.4, 2.09], "O77": [10.22, 12.44, 6.68], "O78": [3.91, 8.33, 4.59], "O79": [7.13, 3.88, 3.13], "O80": [4.99, 10.53, 8.24], "O81": [4.28, 4.15, 2.76], "O82": [9.38, 6.87, 3.82], "O83": [7.45, 9.13, 10.51], "O84": [1.0, 11.84, 3.81], "O85": [10.2, 6.61, 6.96], "O86": [9.74, 0.25, 0.97], "O87": [6.65, 10.83, 1.75], "O88": [8.63, 6.46, 11.32], "O89": [9.62, 11.54, 9.63], "O90": [4.85, 8.98, 0.29], "O91": [0.86, 3.81, 0.19], "O92": [3.5, 4.12, 8.79], "O93": [6.42, 6.92, 7.04], "O94": [0.72, 11.12, -0.45], "O95": [9.54, 11.03, 2.99], "O96": [9.22, 2.01, 9.71], "O97": [11.63, 1.48, 11.48], "O98": [3.16, 1.04, 9.76], "O99": [0.98, 5.73, 9.03], "O100": [10.74, 4.51, 10.67], "O101": [6.94, -0.33, 7.74], "O102": [5.66, 6.17, 9.94], "O103": [4.16, 4.63, 5.79], "O104": [12.28, 2.61, 8.56], "Zr105": [8.41, 4.09, 10.87]}}, "gap_in_hse06_ev": 4.62, "gap_in_r2scan_ev": 3.64, "levels": [{"charges": "+1/0", "above_valence_edge_in_hse06_ev": 3.85, "below_conduction_edge_in_hse06_ev": 0.77, "above_valence_edge_in_r2scan_ev": 3.17, "notes_on_hse06": ["Here a carrier lies mainly on the film's atoms beyond the defect's first neighbours at charge 0, in a trap that the film has anyway or that the defect made."]}, {"charges": "0/−1", "above_valence_edge_in_hse06_ev": 4.07, "below_conduction_edge_in_hse06_ev": 0.55, "above_valence_edge_in_r2scan_ev": 3.23, "notes_on_hse06": ["Here a carrier lies mainly on the film's atoms beyond the defect's first neighbours at charge 0 and −1, in a trap that the film has anyway or that the defect made."]}], "gained_by_the_glass_itself_in_hse06_ev": 0.02, "gained_by_the_glass_itself_in_r2scan_ev": 0.03, "states_in_hse06": [{"charge": "+1", "unpaired_electrons": 0, "lowest_of_the_charges_tried_at_fermi_levels": "below 3.85 eV", "formation_energy_in_r2scan_ev": -3.0, "correction_included_in_hse06_ev": 0.01, "bonds_of_the_added_Zr": "O at 2.05, O at 2.10, O at 2.10, O at 2.12, O at 2.21, O at 2.24 Å", "unpaired_electrons_tried_in_either_method": [0], "starts": {"HSE06": 1, "r²SCAN": 10}, "largest_force_ev_per_angstrom": 0.018, "relaxed_positions_of_atoms_that_moved_over_0.15_angstrom": {"La1": [5.08, 6.67, 0.01], "La4": [10.32, 8.94, 2.67], "La5": [2.27, 3.23, 6.76], "La7": [8.82, 5.89, 1.74], "La8": [11.09, 0.92, 5.73], "La10": [7.39, 9.24, 0.23], "La12": [5.66, 4.66, 7.63], "La13": [5.4, 11.6, 13.28], "La15": [5.97, 3.08, 1.16], "La19": [2.85, 0.0, 4.73], "La21": [5.22, 2.77, 4.6], "La23": [2.51, 2.85, 2.01], "La26": [8.24, 12.78, 2.14], "La27": [4.51, 2.88, 10.57], "La33": [8.72, 3.08, 4.59], "La37": [1.46, 6.17, 0.8], "O43": [10.28, 1.46, 3.56], "O44": [8.1, 0.77, 5.27], "O45": [3.42, 7.13, 1.79], "O46": [4.08, 1.22, 3.08], "O54": [5.83, 2.33, 8.71], "O55": [9.88, 2.85, 6.64], "O58": [6.93, 3.46, 6.13], "O60": [6.89, 7.39, 1.77], "O63": [6.56, 3.8, 11.64], "O64": [1.39, 1.8, 5.1], "O67": [8.45, 3.75, 0.36], "O68": [10.02, 4.33, 3.06], "O69": [8.14, 4.73, 8.96], "O72": [3.87, 2.25, 0.23], "O73": [3.97, 10.94, 11.7], "O75": [3.61, 4.9, 11.66], "O77": [10.27, 12.3, 6.87], "O79": [7.1, 2.47, 3.1], "O81": [4.52, 4.14, 2.72], "O82": [9.51, 6.97, 3.78], "O83": [7.62, 9.05, 10.53], "O84": [0.87, 11.71, 3.76], "O88": [8.41, 6.14, 11.51], "O96": [9.03, 2.2, 9.87], "O100": [10.56, 4.58, 10.69], "O102": [5.58, 6.34, 9.92], "O104": [12.23, 2.69, 8.76]}}, {"charge": "0", "unpaired_electrons": 1, "carriers": "some trapped elsewhere in the film", "lowest_of_the_charges_tried_at_fermi_levels": "above 3.85 eV and below 4.07 eV", "formation_energy_in_r2scan_ev": 0.16, "bonds_of_the_added_Zr": "O at 2.06, O at 2.09, O at 2.10, O at 2.11, O at 2.17, O at 2.28 Å", "atoms_with_most_spin": [{"atom": "La7", "spin": 0.17, "from_the_added_atom_angstrom": 3.6, "bonds": "O at 2.28, O at 2.37, O at 2.38, O at 2.50, O at 2.66, O at 2.95 Å"}, {"atom": "O81", "spin": 0.11, "from_the_added_atom_angstrom": 5.5, "bonds": "La at 2.37, La at 2.40, La at 2.42, La at 2.49 Å"}], "other_minima": [{"uncorrected_energy_over_this_in_hse06_ev": 0.14, "unpaired_electrons": 1}], "unpaired_electrons_tried_in_either_method": [1], "starts": {"HSE06": 3, "r²SCAN": 14}, "largest_force_ev_per_angstrom": 0.038, "relaxed_positions_of_atoms_that_moved_over_0.15_angstrom": {"La1": [5.09, 6.64, -0.18], "La2": [3.46, 6.06, 3.85], "La4": [10.19, 8.9, 2.75], "La5": [2.22, 3.28, 6.77], "La6": [2.41, -0.24, 11.68], "La7": [8.88, 5.93, 1.79], "La8": [11.01, 0.94, 5.68], "La9": [11.2, 10.49, 11.16], "La10": [7.52, 9.39, 0.25], "La12": [5.65, 4.66, 7.65], "La13": [5.42, 11.69, 13.33], "La15": [5.99, 3.14, 1.2], "La19": [2.79, 0.02, 4.76], "La21": [5.17, 2.8, 4.63], "La23": [2.5, 2.81, 2.02], "La24": [2.58, 9.6, 0.4], "La26": [8.27, 12.83, 2.16], "La27": [4.47, 2.82, 10.56], "La29": [11.38, 7.03, 11.31], "La31": [0.81, 3.49, 10.38], "La33": [8.67, 3.16, 4.58], "La34": [11.56, 5.5, 4.59], "La37": [1.49, 6.14, 0.77], "La41": [5.44, 9.17, 2.88], "O42": [1.65, 4.88, 2.85], "O43": [10.25, 1.47, 3.53], "O44": [8.18, 0.8, 5.33], "O46": [4.02, 1.22, 3.14], "O47": [1.24, 7.15, 4.58], "O49": [9.89, 9.5, 0.17], "O50": [0.54, 4.87, 6.24], "O54": [5.82, 2.32, 8.71], "O59": [11.36, 8.73, 9.53], "O60": [7.93, 8.08, 2.11], "O63": [6.49, 3.73, 11.59], "O64": [1.32, 1.86, 5.09], "O65": [10.87, 6.83, 1.11], "O66": [3.95, 1.54, 6.21], "O67": [8.4, 3.75, 0.35], "O69": [8.07, 4.74, 9.0], "O70": [12.74, 11.65, 9.61], "O72": [3.87, 2.15, 0.26], "O73": [4.1, 10.84, 11.73], "O75": [3.6, 4.87, 11.58], "O77": [10.28, 12.27, 6.86], "O79": [7.06, 2.41, 3.15], "O81": [4.44, 4.07, 2.72], "O82": [9.75, 6.84, 3.96], "O83": [7.69, 9.05, 10.47], "O84": [0.83, 11.73, 3.75], "O85": [9.95, 6.75, 7.38], "O87": [6.66, 11.08, 1.9], "O88": [8.16, 6.09, 11.67], "O90": [5.21, 8.85, 0.47], "O95": [9.62, 11.16, 3.05], "O96": [9.04, 2.23, 9.85], "O97": [11.47, 1.6, 11.51], "O98": [3.33, 0.89, 9.8], "O100": [10.47, 4.7, 10.74], "O102": [5.56, 6.39, 9.89], "O104": [12.21, 2.73, 8.8]}}, {"charge": "−1", "unpaired_electrons": 2, "carriers": "some trapped elsewhere in the film", "lowest_of_the_charges_tried_at_fermi_levels": "above 4.07 eV", "formation_energy_in_r2scan_ev": 3.39, "correction_included_in_hse06_ev": 0.11, "bonds_of_the_added_Zr": "O at 2.07, O at 2.10, O at 2.10, O at 2.12, O at 2.15, O at 2.23 Å", "atoms_with_most_spin": [{"atom": "La3", "spin": 0.23, "from_the_added_atom_angstrom": 4.8, "bonds": "O at 2.32, O at 2.34, O at 2.37, O at 2.45, O at 2.69, O at 2.93 Å"}, {"atom": "La7", "spin": 0.17, "from_the_added_atom_angstrom": 3.6, "bonds": "O at 2.28, O at 2.38, O at 2.38, O at 2.50, O at 2.64, O at 3.00 Å"}, {"atom": "La8", "spin": 0.12, "from_the_added_atom_angstrom": 6.7, "bonds": "O at 2.33, O at 2.36, O at 2.39, O at 2.44, O at 2.46 Å"}, {"atom": "O81", "spin": 0.11, "from_the_added_atom_angstrom": 5.6, "bonds": "La at 2.36, La at 2.40, La at 2.41, La at 2.46 Å"}], "other_minima": [{"uncorrected_energy_over_this_in_hse06_ev": 0.05, "unpaired_electrons": 0}], "unpaired_electrons_tried_in_either_method": [0, 2], "starts": {"HSE06": 4, "r²SCAN": 18}, "largest_force_ev_per_angstrom": 0.032, "relaxed_positions_of_atoms_that_moved_over_0.15_angstrom": {"La1": [5.05, 6.64, -0.18], "La2": [3.48, 6.0, 3.84], "La4": [10.17, 8.89, 2.76], "La5": [2.23, 3.22, 6.75], "La6": [2.4, -0.23, 11.71], "La7": [8.87, 5.91, 1.8], "La8": [11.24, 1.05, 5.74], "La9": [11.18, 10.51, 11.16], "La10": [7.52, 9.35, 0.23], "La11": [10.42, 4.53, 8.19], "La12": [5.64, 4.69, 7.64], "La13": [5.43, 11.67, 13.27], "La15": [5.92, 3.12, 1.18], "La19": [2.88, -0.07, 4.79], "La21": [5.23, 2.72, 4.65], "La25": [1.82, 9.37, 4.19], "La26": [8.23, 12.84, 2.12], "La29": [11.36, 7.05, 11.31], "La31": [0.77, 3.51, 10.38], "La33": [8.69, 3.12, 4.57], "La34": [11.56, 5.5, 4.62], "La37": [1.46, 6.09, 0.77], "La40": [2.43, 10.26, 7.85], "La41": [5.45, 9.16, 2.86], "O42": [1.63, 4.88, 2.85], "O43": [10.28, 1.45, 3.62], "O44": [7.95, 0.82, 5.24], "O45": [3.36, 7.08, 1.68], "O46": [4.12, 1.12, 3.17], "O47": [1.26, 7.13, 4.61], "O49": [9.88, 9.5, 0.17], "O50": [0.56, 4.84, 6.25], "O54": [5.8, 2.3, 8.72], "O59": [11.29, 8.75, 9.53], "O60": [7.92, 8.07, 2.12], "O62": [3.46, 10.9, 5.84], "O63": [6.45, 3.75, 11.58], "O64": [1.52, 2.04, 4.71], "O65": [10.84, 6.82, 1.11], "O66": [4.0, 1.46, 6.21], "O67": [8.38, 3.79, 0.32], "O69": [8.05, 4.8, 8.99], "O70": [12.76, 11.63, 9.68], "O73": [4.06, 10.82, 11.73], "O78": [4.02, 8.23, 4.51], "O79": [7.08, 2.46, 3.07], "O81": [4.41, 3.99, 2.78], "O82": [9.74, 6.83, 3.96], "O83": [7.63, 9.08, 10.47], "O84": [0.88, 11.76, 3.75], "O85": [9.98, 6.74, 7.3], "O87": [6.67, 11.07, 1.82], "O88": [8.12, 6.13, 11.66], "O90": [5.19, 8.84, 0.47], "O96": [8.97, 2.31, 9.84], "O97": [11.47, 1.61, 11.48], "O98": [3.31, 0.91, 9.84], "O100": [10.44, 4.74, 10.72], "O102": [5.52, 6.4, 9.88], "O103": [4.07, 4.51, 5.76], "O104": [12.16, 2.8, 8.79]}}]}